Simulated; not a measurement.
{"formula": "HfC", "space_group": "Fm-3m", "property": "relaxed structure and ground state", "method": {"name": "PBEsol", "program": "VASP 6.6.1", "in_general": "The crystal is relaxed with density functional theory in VASP, a plane-wave PAW code, using PBEsol, a GGA functional, with spin. DFT starts from a learned potential's guess (PET-MAD or PET-OMat) where that lies near the starting structure, and from the starting structure too where the guess goes far. A few collinear magnetic orders are tried wherever a moment survives, and the relaxation keeps the starting symmetry unless such an order lowers it. All this is at 0 K, for perfectly ordered crystals, without zero-point energy, spin–orbit coupling, a Hubbard U or long-range dispersion forces. VASP gives the energies, forces and stresses, and our own optimiser moves the atoms and the cell, with the stress corrected for the finite cutoff."}, "structure": {"cell": {"a": 4.613}, "sites": [["Hf", "4a", 0, 0, 0], ["C", "4b", 0.5, 0.5, 0.5]], "relaxed_in": "PBEsol", "starting_structure": "a calculated one from the Materials Project", "before_relaxation": {"space_group": "Fm-3m", "cell": {"a": 4.634}, "sites": [["Hf", "4a", 0, 0, 0], ["C", "4b", 0.5, 0.5, 0.5]]}}, "values": {"volume_Å3_per_atom": 12.27, "density_g_per_cm3": 12.89, "formation_energy_eV_per_atom": -0.992, "band_gap_eV": 0.0, "magnetic_order": "none"}, "notes_on_the_results": {"notes": ["Relaxed HfC: space group Fm-3m, 2 atoms in the primitive cell, 12.27 Å³ per atom, 12.89 g/cm³", "Neighbours: Hf has 6 C at 2.31 Å and 12 Hf at 3.26 Å [HfC₆ octahedron]. C has 6 Hf at 2.31 Å.", "Formation energy: −0.992 eV per atom, from hcp Hf (space group P6_3/mmc) and graphite (space group P6_3/mmc).", "Magnetism: no moments. No lower state came from starting with parallel spins.", "Band gap (PBEsol): none, so it is a metal. Its electrons could fill whole bands, but these overlap the next by at least 1.49 eV. The density of states at the Fermi level, averaged over about 0.1 eV, is 0.14 per eV per atom."]}, "run_times": {"this_calculation": ["VASP, PBEsol single point, 3 runs (2 atoms, light settings): from 6 s (12×12×12 k-mesh) to 11 s (6×6×6 k-mesh, spin-polarised) on 16 vCPUs (AMD EPYC), summing to 26 s.", "The learned potential PET-OMat, finite-difference Hessian to precondition DFT's relaxation, 2 runs (2 atoms): 8 to 9 s each on 4 vCPUs (AMD EPYC).", "VASP, PBEsol relaxation, 2 runs (2 atoms): 11 s (12×12×12 k-mesh, 2 steps) and 18 s (16×16×16 k-mesh, 3 steps) on 16 vCPUs (Intel Xeon).", "VASP, PBEsol single point with band energies (2 atoms, 12×12×12 k-mesh, bands at 145 k-points): 10 s on 16 vCPUs (Intel Xeon).", "Together these used 18 vCPU-minutes."]}}